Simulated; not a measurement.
{"formula": "FePt5Cu2", "space_group": "I4/mmm", "property": "magnetic ground state among collinear orders", "method": {"name": "r²SCAN", "program": "dft", "known_error": "On metals of V to Ni other than oxides and halides in our tests, it told rightly whether a magnet has a net moment or is an antiferromagnet in 82 of 96, made strong magnets' net moments 14% too large on average, and gave moments to 13 of 22 that have no magnetic order. Its competing phases and elements may have used any of our builds. Put on one zero, their energies agreed within 0.13 meV per atom in nine of ten, but about one magnetic run in fifty ended in another state."}, "notes": ["The moments are spins alone, and a site's is that within a sphere whose radius is about 0.4 of its atom's shortest bond.", "A label such as Pt1 counts that element's sites, in the structure's order.", "The values with spin–orbit coupling rest on a further run, with no atom moved and the spins started along c. All the others leave it out.", "Moments that are too large can reverse the polarisation's sign, as they do in iron.", "r²SCAN puts the magnetic metals Cr, Fe and Co too low in energy beside many of their compounds, so one that has been made can seem unstable, most of all where that element is among its competing phases.", "In our tests r²SCAN made most magnetic metals' net moments too large, a few by over half. A weak moment can be several times too large, and even a large one may not be real."], "caution": "Some of these results are doubtful; see the notes after them.", "values": {"magnetic_order": "ferromagnetic", "kind_of_order_is_decided_in_this_method": true, "net_moment_μB_per_formula_unit": 5.3, "magnetisation_T": 0.55, "site_moments_μB": {"Fe": 3.56, "Pt1": 0.5, "Pt2": 0.32, "Cu": 0.06}, "spin_polarisation_at_fermi_level_percent": -26, "with_spin_orbit": {"sizes_of_spin_moments_μB": {"Fe": 3.54, "Pt": {"from": 0.29, "to": 0.46}}, "net_spin_moment_μB_per_formula_unit": 5.13}, "without_it_on_the_same_k_points": {"sizes_of_spin_moments_μB": {"Fe": 3.56, "Pt": {"from": 0.32, "to": 0.51}}, "net_spin_moment_μB_per_formula_unit": 5.32}, "list_of_orders": [{"order": "parallel spins", "energy_meV_per_magnetic_atom": 0}, {"order": "spins opposed in none of the Fe–Fe pairs at 3.92 Å and half at 7.83 Å", "energy_meV_per_magnetic_atom": 18.2}, {"order": "spins opposed in none of the Fe–Fe pairs at 3.92 Å and all at 7.83 Å", "energy_meV_per_magnetic_atom": 25}, {"order": "spins opposed in half of the Fe–Fe pairs at 3.92 Å and half at 7.83 Å", "energy_meV_per_magnetic_atom": 64}, {"order": "spins opposed in all of the Fe–Fe pairs at 3.92 Å and half at 7.83 Å", "energy_meV_per_magnetic_atom": 111}]}, "structure": {"cell": {"a": 3.922, "c": 14.638}, "sites": [["Fe", "2a", 0, 0, 0], ["Pt", "2b", 0, 0, 0.5], ["Pt", "8g", 0, 0.5, 0.1288], ["Cu", "4e", 0, 0, 0.2504]], "relaxed_in": "r²SCAN", "starting_structure": "a calculated one from the Alexandria database"}, "ground_state": {"method": "r²SCAN", "program": "dft", "energy_above_hull_meV_per_atom": 11}, "notes_on_the_results": {"notes": ["By their coarse meshes of k-points, the list's energies can be several meV off.", "The polarisation is averaged over about 0.1 eV, and is negative since it favours the minority spin.", "This is the lowest state found from seven collinear starts. The list's distances and energies, per Fe, are from rougher runs with fewer k-points, on the structure relaxed from parallel spins. With the full k-points, and relaxed only where that promised a gain, the best other state (spins opposed in none of the pairs at 3.92 Å and all at 7.83 Å) lies 15.1 meV per Fe higher. The list leaves out the state without moments, which lies at +2246."]}}